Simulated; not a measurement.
{"formula": "Ti3Si", "space_group": "P4_2/n", "property": "lattice thermal conductivity", "of": {"temperature_K": 300}, "method": {"name": "the phonons' Boltzmann equation with three-phonon, four-phonon and isotope scattering but none by electrons or spins, and wave-like tunnelling between branches, on forces from r²SCAN", "program": "The DFT code, phono3py 4.13 and FourPhonon 1.3, with our own scripts for the force constants", "known_error": "In our test on six metals, against the lattice's part in published calculations that have the electrons' scattering, three came within 15% and three were about 2 to 4 times too high, and four carbides and nitrides that we checked for their high values were 4 to 9 times too high."}, "notes": ["Those differ slightly, which adds to the error of any difference between the runs, and can by itself fail a check.", "The conductivity is a mean over directions, for the perfect lattice as it is at 0 K, whether or not that survives to this temperature.", "The force constants were fitted to the forces in 46 randomly displaced supercells, without the long-range forces of Born charges, which need a gap.", "The forces are those of the antiferromagnetic state that was calculated, at 0 K. Heat that the spins carry is left out, and so is their scattering of phonons. That scattering would lower the lattice's part, above all where the spins are disordered.", "In r²SCAN the crystal has no gap, or one of under 0.1 eV. Heat that electrons carry, which is most of a good metal's, is left out, and so is their scattering of phonons. In our test, InAs, InSb and black phosphorus, whose calculated gaps are under 0.1 eV, came within 13% of their measured conductivities. Cu, TiC and θ-TaN came within 15% of the lattice's part in published calculations that have that scattering, but W was 4 times as high. Al was about 2 to 3.5 times as high as published even without it. TiN, HfN, TaC and NbC, which were checked for their high values, were 4 to 9 times as high as published lattice parts.", "The strongest bonds set the cubic forces' share, which says little of a loosely held atom.", "The carriers' medians are weighted by the heat that each mode carries, and that of the free path needn't be the product of the other two. These medians follow whichever modes still carry the heat, so more scattering can raise them.", "Branches are counted from the lowest at each wavevector.", "The phonons' mesh has 225 wavevectors, and a listed mode's share of the heat is that of all its equivalent wavevectors together. The modes nearest Γ also stand for the longer waves that the mesh misses, so their shares, and those of the lowest frequencies, depend on the mesh.", "Tunnelling between branches is in the conductivity, and is left out of the shares of the heat and of the medians.", "The grains' walls are taken to scatter every phonon. The values by axis within one grain have the bulk crystal's tunnelling.", "An element's sites are numbered in the order in which the structure lists them.", "The heat capacity and the diffusivity too are the vibrations' alone.", "The supercells' electrons are smeared by 0.2 eV, which weakens any anomaly that comes from the Fermi surface.", "Wavevectors q are in the reciprocal axes of the conventional cell.", "The remaining notes are on the crystal's structure and ground state.", "r²SCAN can give a metal moments that are too large, or that the real one lacks, and can choose the wrong order."], "caution": "Some of these results are doubtful; see the notes after them.", "structure": {"origin_choice": 2, "cell": {"a": 10.14, "c": 5.095}, "sites": [["Ti", "8g", 0.0334, 0.5704, 0.2464], ["Ti", "8g", 0.1068, 0.2203, 0.0289], ["Ti", "8g", 0.1414, 0.6677, 0.7167], ["Si", "8g", 0.0456, 0.2063, 0.536]], "relaxed_in": "r²SCAN", "starting_structure": "a calculated one from the Materials Project"}, "values": {"conductivity_W_per_m_K": 8.5, "conductivity_by_axis_W_per_m_K": {"a": 7.7, "b": 7.7, "c": 10}, "isotopically_pure_conductivity_W_per_m_K": 8.7, "conductivity_in_100_nm_grains_W_per_m_K": 4.9, "conductivity_by_axis_within_one_100_nm_grain_W_per_m_K": {"a": 4.2, "b": 4.2, "c": 6.4}, "frequency_below_which_heat_is_carried_in_100_nm_grains_cm-1": {"50%": 89, "90%": 182}, "percent_of_heat_by_the_lowest_three_branches_in_100_nm_grains": 54, "lattice_thermal_diffusivity_mm2_per_s": 3.8, "isochoric_heat_capacity_MJ_per_m3_K": 2.26, "heat_carriers": {"median_free_path_nm": 68, "median_speed_km_per_s": 3.6, "median_lifetime_ps": 17, "percent_of_heat_capacity_that_carries_half_the_heat": 0.64}, "frequency_below_which_heat_is_carried_cm-1": {"50%": 67, "90%": 144}, "percent_of_heat_by_frequency_cm-1": {"0 to 40": 13, "40 to 60": 22, "60 to 80": 23, "80 to 100": 16, "100 to 120": 12, "120 to 140": 4, "140 to 160": 3, "160 to 180": 2, "180 to 200": 2, "over 200": 4}, "percent_of_heat_by_branch": {"1": 21, "2": 21, "3": 27, "4": 5, "5": 6, "6": 2, "7 to 96": 17}, "modes_that_carry_the_most_heat": [{"branch": 3, "at": "q = (1/5, 0, 0)", "equivalent_wavevectors": 4, "frequency_cm-1": 46, "speed_km_per_s": 6.8, "lifetime_ps": 49, "percent_of_heat": 6.8}, {"branch": 3, "at": "q = (1/5, 0, 1/9)", "equivalent_wavevectors": 8, "frequency_cm-1": 68, "speed_km_per_s": 6.5, "lifetime_ps": 27, "percent_of_heat": 6.3}, {"branch": 3, "at": "q = (1/5, 1/5, 0)", "equivalent_wavevectors": 4, "frequency_cm-1": 66, "speed_km_per_s": 6.6, "lifetime_ps": 32, "percent_of_heat": 3.7}, {"branch": 3, "at": "q = (1/5, 1/5, 1/9)", "equivalent_wavevectors": 8, "frequency_cm-1": 80, "speed_km_per_s": 6.0, "lifetime_ps": 20, "percent_of_heat": 3.4}, {"branch": 2, "at": "q = (1/5, 0, 0)", "equivalent_wavevectors": 4, "frequency_cm-1": 27, "speed_km_per_s": 4.0, "lifetime_ps": 69, "percent_of_heat": 3.4}, {"branch": 3, "at": "q = (0, 0, 1/9)", "equivalent_wavevectors": 2, "frequency_cm-1": 52, "speed_km_per_s": 6.9, "lifetime_ps": 38, "percent_of_heat": 3.1}, {"branch": 1, "at": "q = (1/5, 0, 1/9)", "equivalent_wavevectors": 8, "frequency_cm-1": 39, "speed_km_per_s": 3.9, "lifetime_ps": 35, "percent_of_heat": 2.9}, {"branch": 2, "at": "q = (1/5, 0, 1/9)", "equivalent_wavevectors": 8, "frequency_cm-1": 40, "speed_km_per_s": 4.0, "lifetime_ps": 29, "percent_of_heat": 2.5}], "heat_capacity_weighted_anharmonic_linewidth_percent_of_frequency": 0.6, "cubic_forces_at_classical_thermal_displacements_percent_of_harmonic": 14, "four_phonon_percent_of_heat_carrying_phonons_scattering": 4, "tunnelling_percent_of_conductivity": 4}, "ground_state": {"method": "r²SCAN", "program": "dft", "energy_above_hull_meV_per_atom": 8, "magnetic_order": "antiferromagnetic"}, "notes_on_the_results": {"notes": ["Its phonons live so long that scattering by electrons, which is left out, may well dominate. So the conductivity may be several times too high, and fall too fast with temperature.", "The conductivity would be 4% higher without four-phonon scattering, and unchanged in the relaxation-time approximation.", "Our own correction for the longest sound waves, which phono3py's mesh samples poorly, gives 15% of the conductivity.", "Tunnelling isn't calculated again for the mean values without four-phonon scattering, with one isotope of each element and in grains, but is held at 0.33 W/(m K).", "By the fitted force constants, the lowest optical mode at Γ is 93 cm⁻¹, moving the atoms mostly perpendicular to c, with 93% of its kinetic energy on Ti (58% on Ti1 and 28% on Ti3); and the lowest mode of the waves that double the cell, at X, is 62 cm⁻¹, moving the atoms mostly along c, with 85% of its kinetic energy on Ti (31% on Ti3 and 29% on Ti1) and 15% on Si.", "A separate calculation of its harmonic spectrum, by frozen waves, found no imaginary mode at its own wavevectors."]}, "run_times": {"this_property": ["Drawing of randomly displaced supercells: 2 s on 4 vCPUs (Intel Xeon).", "r²SCAN single point, 18 runs (spin-polarised): from 3.8 min (96 atoms, 20 k-points) to 11 min (128 atoms, 20 k-points) on 16 vCPUs (AMD EPYC), summing to 2.0 h.", "r²SCAN single point, 18 runs (160 atoms, spin-polarised): from 5.8 min (12 k-points) to 28 min (32 k-points) on 32 vCPUs, summing to 2.8 h.", "r²SCAN single point, 13 runs (spin-polarised): from 56 min (128 atoms, 18 k-points) to 2.6 h (96 atoms, 36 k-points) on 16 vCPUs (AMD EPYC), summing to 24 h.", "r²SCAN single point (128 atoms, 18 k-points, spin-polarised): 6.0 h on 32 vCPUs (Intel Xeon).", "r²SCAN single point, with its SCF unconverged (128 atoms, 18 k-points, spin-polarised): 3.9 h on 16 vCPUs (AMD EPYC).", "phono3py and FourPhonon, phonon Boltzmann transport with three-phonon scattering and randomly sampled four-phonon processes, after a fit of force constants to given forces (32 atoms, 225 three-phonon q-points): 6.7 min on 16 vCPUs (AMD EPYC).", "Together these used 766 vCPU-hours."]}}